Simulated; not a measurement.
{"formula": "Mg2FeRuP2", "space_group": "Ibam", "property": "magnetic ground state among collinear orders", "method": {"name": "r²SCAN", "program": "our DFT code", "known_error": "On metals of V to Ni other than oxides and halides in our tests, it told rightly whether a magnet has a net moment or is an antiferromagnet in 82 of 96, made strong magnets' net moments 14% too large on average, and gave moments to 13 of 22 that have no magnetic order. Its competing phases and elements may have used any of our builds. Put on one zero, their energies agreed within 0.13 meV per atom in nine of ten, but about one magnetic run in fifty ended in another state."}, "notes": ["The moments are spins alone, and a site's is that within a sphere whose radius is about 0.4 of its atom's shortest bond.", "r²SCAN puts the magnetic metals Cr, Fe and Co too low in energy beside many of their compounds, so one that has been made can seem unstable, most of all where that element is among its competing phases.", "Plain r²SCAN's moments in the antiferromagnetic metals that we tested were about right where the measured ones are large, but 1 to 2 μB too high where those are about 2 μB or less. Plain r²SCAN also gives moments, small or large, to many metals that have no magnetic order."], "caution": "Some of these results are doubtful; see the notes after them.", "values": {"magnetic_order": "antiferromagnetic", "kind_of_order_is_decided_in_this_method": true, "net_moment_μB_per_formula_unit": 0.0, "site_moments_μB": {"Fe": [1.53, -1.53]}, "list_of_orders": [{"order": "the ground state's order (spins opposed in all of the Fe–Fe pairs at 2.77 Å, half at 5.53 Å and half at 6.39 Å)", "energy_meV_per_magnetic_atom": -21}, {"order": "spins opposed in all of the Fe–Fe pairs at 2.77 Å, none at 5.53 Å and all at 6.39 Å (1.0 μB on Fe)", "energy_meV_per_magnetic_atom": -14.9}, {"order": "spins opposed in all of the Fe–Fe pairs at 2.77 Å, none at 5.53 Å and none at 6.39 Å (0.9 μB on Fe)", "energy_meV_per_magnetic_atom": -7.7}, {"order": "no moments", "energy_meV_per_magnetic_atom": 0}]}, "structure": {"cell": {"a": 5.494, "b": 11.655, "c": 5.573}, "sites": [["Mg", "8j", 0.2462, 0.1671, 0], ["Fe", "4a", 0, 0, 0.25], ["Ru", "4b", 0.5, 0, 0.25], ["P", "8j", 0.237, 0.8912, 0]], "relaxed_in": "r²SCAN", "starting_structure": "a calculated one from the Alexandria database"}, "ground_state": {"method": "r²SCAN", "program": "our DFT code", "energy_above_hull_meV_per_atom": 119}, "repeats": [{"of": "relaxation and ground state", "report": ["VASP relaxed Mg₂FeRuP₂ again in r²SCAN, from our DFT code's structure but with its own starting spins, with VASP's own PAW files and energies of the elements. Our DFT code's values are in brackets.", "It has space group Ibam, with a = 5.488 Å (5.494 Å), b = 11.644 Å (11.655 Å), c = 5.570 Å (5.573 Å), and no atom shifted by more than 0.005 Å within the cell.", "Formation energy: −0.526 eV per atom (−0.526).", "Volume: 14.83 Å³ per atom (14.87).", "Gap: 0.00 eV (0.00).", "Net moment: 0.00 μB per formula unit (0.00).", "Largest site moment: 1.55 μB (1.53).", "Magnetism: antiferromagnetic, with no net moment. Spins are opposed in all of the Fe–Fe pairs at 2.79 Å. The moments within atomic spheres, whose radii are about 0.4 of each atom's shortest bond and so grow with it, are Fe ±1.55 μB.", "This is the lowest state found from 14 collinear starts. On the structure relaxed from parallel spins, rougher runs with fewer k-points give the states these energies in meV per Fe, by the share of Fe–Fe pairs that are opposed: this order (all at 2.76 Å, half at 5.52 Å and half at 6.39 Å), −21; all at 2.76 Å, none at 5.52 Å and all at 6.39 Å (1.1 μB on Fe), −18.9; all at 2.76 Å, none at 5.52 Å and none at 6.39 Å (0.9 μB on Fe), −6.2; no moments, 0. With each relaxed and with the full k-points, this state lies 99 meV per Fe below parallel spins.", "This order ends lower than in the list, after a relaxation that strains the crystal by up to 1.0%."], "run_times": {"this_calculation": ["VASP, r²SCAN single point, 6 runs (12 atoms, light settings): from 4.8 min (128 k-points) to 52 min (128 k-points, spin-polarised) on 4 vCPUs, summing to 90 min.", "VASP, r²SCAN single point, 13 runs: from 3.5 min (12 atoms, 245 k-points) to 58 min (24 atoms, 64 k-points, spin-polarised, light settings) on 16 vCPUs, summing to 5.0 h.", "The learned potential PET-OMat, finite-difference Hessian to precondition DFT's relaxation, 7 runs: from 8 s (12 atoms) to 9 s (24 atoms) on 4 vCPUs (Intel Xeon), summing to 59 s.", "VASP, r²SCAN relaxation, 5 runs (12 atoms): from 4.7 min (245 k-points, 2 steps) to 20 min (128 k-points, spin-polarised, 3 steps) on 16 vCPUs, summing to 71 min.", "VASP, r²SCAN relaxation, 2 runs (24 atoms, 64 k-points, spin-polarised): 21 min (3 steps) and 44 min (6 steps) on 32 vCPUs.", "VASP, r²SCAN single point with band energies (24 atoms, 144 k-points, bands at 116 k-points, spin-polarised): 53 min on 32 vCPUs (Intel Xeon).", "Together these used 167 vCPU-hours."]}}], "notes_on_the_results": {"notes": ["By their coarse meshes of k-points, the list's energies can be several meV off.", "Spins are opposed in all of the Fe–Fe pairs at 2.79 Å.", "This is the lowest state found from 14 collinear starts. The list's distances and energies, per Fe, are from rougher runs with fewer k-points, on the structure relaxed from parallel spins. With the two compared states relaxed and with the full k-points, this state lies 96 meV per Fe below parallel spins.", "This order ends lower than in the list, after a relaxation that strains the crystal by up to 1.1%."]}}